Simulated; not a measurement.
{"formula": "Sc4GaGeO", "space_group": "Cmcm", "property": "plasma frequency and Fermi velocity", "method": {"name": "r²SCAN", "program": "The DFT code and BoltzTraP2 26.3.1", "known_error": "In our tests on 28 metals, its plasma frequencies missed the measured ones by 13% in the median and were mostly too high, most of all in the magnets Fe and FeSn, at 1.7 and 2.6 times the measured."}, "notes": ["BoltzTraP2 interpolated the bands from 2520 irreducible k-points. The sums over the Fermi surface are at 300 K, without spin–orbit coupling. The plasma frequency is Drude's, unscreened. All electrons are taken to have one mean free path λ, which isn't calculated. Correlations that make electrons heavier are left out.", "These are the figures of the magnetic order that is given, and can change much with that order."], "caution": "The crystal's structure or ground state is in some doubt; see the notes after the results.", "values": {"plasma_frequency_eV": 1.76, "rms_fermi_velocity_1e5_m_per_s": 1.86, "resistivity_times_mean_free_path_1e-16_ohm_m2": 37.1, "lowest_plasma_frequency_eV": 1.48, "highest_plasma_frequency_eV": 1.89, "resistivity_times_mean_free_path_along_best_axis_1e-16_ohm_m2": 31.1, "resistivity_times_mean_free_path_along_worst_axis_1e-16_ohm_m2": 56.4, "spin_polarisation_of_current_percent": 32}, "structure": {"cell": {"a": 5.904, "b": 14.685, "c": 5.904}, "sites": [["Sc", "4c", 0, 0.0793, 0.25], ["Sc", "4c", 0, 0.4204, 0.25], ["Sc", "8d", 0.25, 0.25, 0], ["Ga", "4c", 0, 0.6116, 0.25], ["Ge", "4c", 0, 0.8879, 0.25], ["O", "4c", 0, 0.2522, 0.25]], "relaxed_in": "r²SCAN", "starting_structure": "a calculated one from the Alexandria database"}, "ground_state": {"method": "r²SCAN", "program": "dft", "energy_above_hull_meV_per_atom": 74, "magnetic_order": "ferromagnetic"}, "notes_on_the_results": {"notes": ["The plasma frequency is 1.89 eV along c, 1.87 along a and 1.48 along b, with a root mean square of 1.76.", "The resistivity times λ is 31.1 × 10⁻¹⁶ Ω m² along a, 32.3 along c and 56.4 along b, with a harmonic mean of 37.1.", "The mean plasma frequency is 1.43 eV for the majority spin and 1.02 eV for the minority spin, which add in squares. In these sums the two spins have 0.56 and 0.07 states per eV and atom, with root-mean-square velocities of 1.60 and 3.35 × 10⁵ m/s. With one relaxation time, the current's spin polarisation is 32%, in favour of the majority spin.", "The remaining notes are on the crystal's structure and ground state.", "DFT often gives a metal weak moments that the real one lacks, so this one's may not be real."]}, "run_times": {"this_property": ["r²SCAN single point with band energies, 11 runs (14 atoms, 420 k-points, spin-polarised): from 62 s (bands at 840 k-points) to 2.7 min (bands at 375 k-points) on 16 vCPUs, summing to 19 min.", "BoltzTraP2, band interpolation and Boltzmann transport, 5 runs (14 atoms, 15 bands): from 4 s (62 irreducible k-points) to 61 s (2,520 irreducible k-points) on 4 vCPUs (AMD EPYC), summing to 83 s.", "Together these used 5.0 vCPU-hours."]}}